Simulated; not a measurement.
{"formula": "Ti2NiIr2AuAl2", "space_group": "P-4m2", "property": "Mössbauer parameters", "of": {"nucleus": "193Ir"}, "method": {"name": "r²SCAN", "program": "dft", "known_error": "These runs use the DFT code's usual PAW data, as the ground state did."}, "notes": ["The hyperfine field rests on the calculated magnetic order, leaves out its orbital and dipolar parts, which can be as large, and isn't given as a value. It has hardly been tested at this nucleus, and may be several times off.", "Spin–orbit coupling is left out, which can move the gradients at and beside Ir and Au. In our tests it moved some heavy elements' by next to nothing, and Bi's in Bi₂Se₃ by over half.", "The gradients are those of the magnetic state, whose order, uneven filling of the orbitals or slight distortion can give a site a gradient or an asymmetry that the structure's symmetry forbids.", "The remaining notes are on the crystal's structure and ground state.", "r²SCAN can give a metal moments that are too large, or that the real one lacks, and can choose the wrong order."], "caution": "The crystal's structure or ground state is in some doubt; see the notes after the results.", "structure": {"cell": {"a": 4.032, "c": 7.068}, "sites": [["Ti", "2g", 0, 0.5, 0.2335], ["Ni", "1a", 0, 0, 0], ["Ir", "1b", 0.5, 0.5, 0], ["Ir", "1d", 0, 0, 0.5], ["Au", "1c", 0.5, 0.5, 0.5], ["Al", "2g", 0, 0.5, 0.7665]], "relaxed_in": "r²SCAN", "starting_structure": "a calculated one from the Open Quantum Materials Database"}, "values": {"sites": {"Ir1": {"isomer_shift_mm_per_s": 1.39, "quadrupole_splitting_mm_per_s": -1.65, "Vzz_1e21_V_per_m2": -10.7, "asymmetry": 0, "Vzz_axis": "along c", "contact_hyperfine_field_T": null}, "Ir2": {"isomer_shift_mm_per_s": 0.0, "quadrupole_splitting_mm_per_s": -1.39, "Vzz_1e21_V_per_m2": -9.01, "asymmetry": 0, "Vzz_axis": "along c", "contact_hyperfine_field_T": null}}, "mean_isomer_shift_mm_per_s": 0.7}, "ground_state": {"method": "r²SCAN", "program": "dft", "energy_above_hull_meV_per_atom": 89, "magnetic_order": "ferromagnetic", "kind_of_order_is_decided_in_this_method": false}, "notes_on_the_results": {"notes": ["The parameters are for atoms at rest. Velocities are for the γ ray of 73 keV. The splitting has the sign of eQVzz, for the ground level's tabulated quadrupole moment Q of +751 mb (Stone, IAEA, INDC(NDS)-0833, 2021). A site's number counts its element's sites in the structure's order.", "At Ir1 the calculation gives a contact hyperfine field of +69.5 T, counted as positive along the crystal's net spin moment.", "At Ir2 the calculation gives a contact hyperfine field of +4.9 T, counted as positive along the crystal's net spin moment.", "By Löwdin's projections in the DFT code, Ir1's d orbitals hold 8.07 electrons, and dxy + dx²−y² − (dxz + dyz)/2 − dz² is −0.11, with z along the axis of Vzz; Ir2's d orbitals hold 8.14 electrons, and dxy + dx²−y² − (dxz + dyz)/2 − dz² is +0.02, with z along the axis of Vzz. These counts move charge from anions to cations, so they compare only between sites with like neighbours, and to about 0.03 electron. A positive imbalance makes Vzz more positive, but uneven p orbitals, which aren't counted, often outweigh it.", "The isomer shift is against Ir metal, from the density at the nucleus by a straight line that is fitted to the measured shifts of 7 sites. So few sites make the known error itself unsure, and five of them are complex ions, which we calculated in salts of our own choice.", "The remaining notes are on the crystal's structure and ground state.", "The magnetic order is undecided, since the lowest states are too close to rank with confidence."]}, "run_times": {"this_property": ["r²SCAN single point with electric field gradients (8 atoms, 3,200 k-points, spin-polarised): 2.4 min on 4 vCPUs (Intel Xeon).", "r²SCAN single point with electric field gradients on a coarser k-mesh as a check (8 atoms, 1,536 k-points, spin-polarised): 3.7 min on 4 vCPUs (Intel Xeon).", "r²SCAN single point (8 atoms, 784 k-points, spin-polarised): 1.9 min on 4 vCPUs (Intel Xeon).", "Together these used 32 vCPU-minutes."]}}